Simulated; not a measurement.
{"formula": "NiPt6Al2", "space_group": "Fmmm", "property": "orbital make-up of the electronic states", "method": {"name": "r²SCAN, with Löwdin's projections of the states", "program": "our DFT code", "known_error": "In our tests on 61 crystals, our DFT code and VASP agreed within 0.05 eV on a centre and 1 point on a share nine times in ten, but another choice of orbitals often changes a share by 10 to 60% of itself, and typically moves a centre by 0.1 eV, or by 0.3 for an early metal's d and 0.7 for a metal's p."}, "notes": ["Our DFT code projects the states on free atoms' orbitals, made orthogonal by Löwdin's method, and our own script averages over energy, so counts and shares are approximate.", "A shell's centre is the mean energy of the middle 80% of its filled states, over all its element's atoms, and its marks are the means around their 10% and 90% points. Its count includes its share of the bonds, so a formally empty shell has one too.", "Energies are from the Fermi level, and states are counted down to −12 eV, or −17 for Al 3p. A shell may have gaps between its marks, so its centre is a mean and needn't be a level. Weight in a distant band can pull a mark far out, and the centre too.", "Densities of states are of both spins, and are converged to about 5%, except beside narrow peaks and in dips. Those at the Fermi level are averaged over about 0.1 eV, so beside a steep edge they take in its tail.", "The rest of the states lies in shells that aren't named, such as most elements' outer s, or in no orbital, as between the atoms. Most metals' empty p shells aren't projected on, so their neighbours' counts and shares take in part of that weight.", "These states are calculated without spin–orbit coupling, which would split Pt 5d.", "The remaining notes are on the crystal's structure and ground state.", "r²SCAN can give a metal moments that are too large, or that the real one lacks, and can choose the wrong order."], "values": {"filled_shells": {"Ni 3d": {"electrons_per_atom": 8.8, "centre_eV": -1.91, "lower_mark_eV": -4.3, "upper_mark_eV": -0.6}, "Pt 5d": {"electrons_per_atom": 9.0, "centre_eV": -3.55, "lower_mark_eV": -6.1, "upper_mark_eV": -1.1}, "Al 3p": {"electrons_per_atom": 2.2, "centre_eV": -5.05, "lower_mark_eV": -8.2, "upper_mark_eV": -1.5}}, "states_at_the_fermi_level_per_eV_per_atom": 0.55, "mean_states_per_eV_per_atom_in_ranges_from_the_fermi_level": {"−1.5 to 0 eV": 1.05, "−0.3 to 0 eV": 0.54, "0 to 0.3 eV": 0.49, "0 to 1.5 eV": 0.35}, "shares_at_the_fermi_level_percent": {"Pt 5d": 55, "Ni 3d": 25, "Al 3p": 5, "the rest": 14}, "states_at_the_fermi_level_per_eV_per_atom_of_its_element": {"Ni 3d": 1.23, "Pt 5d": 0.46, "Al 3p": 0.13}}, "structure": {"cell": {"a": 3.918, "b": 11.129, "c": 11.764}, "sites": [["Ni", "4a", 0, 0, 0], ["Pt", "8h", 0, 0.3413, 0], ["Pt", "16m", 0, 0.1526, 0.1682], ["Al", "8i", 0, 0, 0.3423]], "relaxed_in": "r²SCAN", "starting_structure": "a calculated one from the Alexandria database"}, "ground_state": {"method": "r²SCAN", "program": "our DFT code", "energy_above_hull_meV_per_atom": 5, "magnetic_order": "antiferromagnetic"}, "notes_on_the_results": {"notes": ["Within 1.5 eV of the Fermi level the density of states, per eV and atom and averaged over about 0.1 eV, is highest (1.91) at the lower end of that range. Within 1.5 eV of the Fermi level it is lowest (0.24) at +0.75 eV."]}, "run_times": {"this_property": ["Our DFT code, r²SCAN single point with density of states (18 atoms, 400 k-points, 1,944-point k-mesh for the density of states, spin-polarised): 2.4 min on 16 vCPUs (AMD EPYC)."]}}